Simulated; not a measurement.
{"property": "hyperfine couplings of a paramagnetic defect, as ESR and ENDOR would see them", "host": "germanium", "formula": "Ge", "defect": "N on a site of Ge next to Si on a site of Ge", "symbol": "N_Ge–Si_Ge", "charge": 0, "spin_S": "1/2", "method": "Every coupling is calculated by DFT, and not measured, in the plane-wave PAW program VASP 6.6.1 (a patched build), with the tensors as in Szász, Hornos, Marsman and Gali (Phys. Rev. B 88, 075202). Each is under its method's name: the screened hybrid HSE06; DD-PBE0, an unscreened hybrid with a share of 1/ε∞ = 0.065 of exact exchange (with ε∞ from HSE06 in our DFT code); the meta-GGA r²SCAN; or the GGA PBEsol. With less exact exchange a trapped carrier tends to spread further. The cell has 216 sites, on the measured lattice (at 298 K, doi:10.1107/S0021889875010965), with one mean-value k-point, a cutoff of 400 eV and the PAW files Ge_GW, N and Si_GW. The starting structure and the spin came from an earlier search over sites, shapes and spins, in r²SCAN and HSE06 in our DFT code. HSE06 relaxed it at that spin, aiming at forces under 0.05 eV/Å. Each method was then made self-consistent at that one structure and spin, from HSE06's orbitals. To show the one k-point's error, which is probably smaller in the hybrids, PBEsol was also run on a 2×2×2 Monkhorst–Pack mesh. The contact term includes VASP's perturbative term for the core's polarisation at N, which VASP finds with a GGA's potential in every method. It leaves out the frozen core's polarisation at Ge and Si. No quadrupole coupling is given for Ge, as the field gradient there depends too much on the PAW file or on spin–orbit coupling. The calculation is scalar-relativistic, with no spin–orbit coupling, and so has no g shift and no orbital term. It has no vibrations either. Nuclear spins, moments and abundances are from EasySpin's table, after Stone (IAEA INDC(NDS)-0658 and 0650).", "lab_check": "For nuclei other than transition-metal guests' own, the method passed its check against 73 measured couplings of 45 centres: HSE06's median error in a coupling's size was 7%, with 65 within 30%. DD-PBE0's was 7%, r²SCAN's 10% and PBEsol's 19%. HSE06's median error in 16 measured quadrupole couplings' sizes was 8%, and 58 of 71 centres had the point group of their source's model. Signs weren't checked, and many of the measured values were read from abstracts or from others' tables. Another 8 measured centres have no finished calculation.", "known_error": "In tests in HSE06 on a few centres, the largest coupling of the atom with the most spin changed by up to 7% in a cell twice as large (5 centres, in SiC, AlN, Si₃N₄ and HfO₂), by up to 3% with a higher cutoff and finer grids (9 centres), and by under 1% when relaxed further (10). In the first two of those tests, weaker couplings changed by up to 11% and 6%. All of those were at the Γ point. For five more centres in smaller cells of InGaZnO₄, In₂O₃ and ZnO, three of them at a mean-value point, the higher cutoff and finer grids changed none by over 4%. In narrower gaps the spin reaches further, and the errors are larger: for Se⁺ in Si, in PBEsol, 512 sites on a mesh changed the nearest Si's coupling by about 20%, and a weaker one by over a factor of two. Each PAW file was tested on a few small radicals or free ions, against all-electron X2C in PySCF in the same functional, with the coupling's operator by our own code. Each isotope below has VASP's error in a for the worst test with s-like spin, and for the worst with pure p or d spin, whose a comes from polarisation alone, where there was such a test. Those errors are percentages of the all-electron HSE06 value, and a positive one lies on the side away from zero. With p or d spin, much of r²SCAN's and PBEsol's difference from HSE06 in a is this error in the core's treatment, so b and the atoms' spins compare the functionals more fairly. The field gradients weren't tested in that way. Quadrupole couplings of B, Zn, Ga, Ge and In may be somewhat off. Searching 61 defects again, with three times the random moves, found a lower state at 7 of their 183 stable charges (4%).", "definitions": "Couplings are for H = S·A·I, with the state's whole spin S, and include the sign of the isotope's magnetic moment. The isotropic part a is the contact term. The axial part b is half of the dipolar principal value of largest size, so an axial tensor has a + 2b along its axis and a − b across it. At g = 2, 28.0 MHz splits a line by 1 mT. Vzz is the electric field gradient's principal value of largest size, and η is |Vxx − Vyy|/|Vzz|. In the methods other than HSE06, b and Vzz are from the principal values whose axes lie nearest to HSE06's. An atom's spin is the net spin, in electrons, of all the space that is nearer to it than to any other atom, so a vacancy's is shared among its neighbours. The parts by angular momentum are those within its PAW sphere, which misses much of a diffuse orbital and can take in some of a neighbour's. Places are in Å from the defect's middle. They and the axes are in the Cartesian frame of the primitive cell below. A small v is a vacancy.", "structure_in_HSE06": {"in_words": "One Si lies 0.44 Å from a 4-fold site of Ge, with 1 N at 1.80 Å and 3 Ge at 2.42 to 2.50 Å. One N lies 0.57 Å from a 4-fold site of Ge, with 1 Si at 1.80 Å and 2 Ge at 1.99 to 2.00 Å. Those two atoms are 1.80 Å apart.", "atoms_as_element_x_y_z_spin": ["Si 0.45 -0.64 0.44 0.01", "N -0.45 0.64 -0.44 0.09", "Ge -1.89 1.65 0.49 0.01", "Ge 0.48 1.64 -1.90 0.01", "Ge 1.99 0.39 1.99 0.00", "Ge 1.88 -2.27 -0.79 0.00", "Ge -0.79 -2.27 1.88 0.00", "Ge -2.22 -1.02 -2.23 0.48"]}, "spin_on_all_atoms_by_element": {"HSE06": {"Ge": 0.9, "N": 0.09, "Si": 0.01}, "DD-PBE0": {"Ge": 0.9, "N": 0.09, "Si": 0.01}, "r²SCAN": {"Ge": 0.89, "N": 0.09, "Si": 0.01}, "PBEsol": {"Ge": 0.92, "N": 0.07, "Si": 0.02}, "PBEsol on the mesh": {"Ge": 0.9, "N": 0.09, "Si": 0.01}}, "isotopes": {"¹⁴N": {"I": "1", "γ/2π_MHz/T": 3.078, "Q_barn": 0.02044, "natural_abundance_percent": 99.632, "tests_on_radicals": {"with s-like spin": {"all_electron_a_in_HSE06_MHz": 127, "VASP's_error_percent": {"HSE06": 2, "r²SCAN": 13, "PBEsol": 5}}, "with pure p spin": {"all_electron_a_in_HSE06_MHz": 26.2, "VASP's_error_percent": {"HSE06": 6, "r²SCAN": 67, "PBEsol": 22}}, "VASP's_error_in_b_in_HSE06_percent": 3}}, "²⁹Si": {"I": "1/2", "γ/2π_MHz/T": -8.465, "natural_abundance_percent": 4.6832, "tests_on_radicals": {"with s-like spin": {"all_electron_a_in_HSE06_MHz": -416, "VASP's_error_percent": {"HSE06": 1, "r²SCAN": -5, "PBEsol": 2}}, "with pure p spin": {"all_electron_a_in_HSE06_MHz": -145, "VASP's_error_percent": {"HSE06": 3, "r²SCAN": -15, "PBEsol": 8}}, "VASP's_error_in_b_in_HSE06_percent": -1}}, "⁷³Ge": {"I": "9/2", "γ/2π_MHz/T": -1.49, "Q_barn": -0.19, "natural_abundance_percent": 7.73, "tests_on_radicals": {"with s-like spin": {"all_electron_a_in_HSE06_MHz": -209, "VASP's_error_percent": {"HSE06": 1, "r²SCAN": -2, "PBEsol": 1}}, "with pure p spin": {"all_electron_a_in_HSE06_MHz": -60.2, "VASP's_error_percent": {"HSE06": -3, "r²SCAN": -14, "PBEsol": 0}}, "VASP's_error_in_b_in_HSE06_percent": 1}}}, "about_the_shells": "No symmetry was imposed on the runs. The approximate point group has those of the crystal's operations that keep the nearby atoms within 0.07 Å (0.2 Å in a flexible network, if its bonds match), and the main spins and their couplings within 15%, in HSE06 or on a mesh if one was run. Spins and tensors are averaged over it, since the supercell and its k-point often have less symmetry than the defect. Where they split like nuclei by more than that, the group found is too low. A shell is the nuclei of one element that lie about as far from the defect's middle and whose principal values match within about 5% of the largest, by symmetry or by chance. Its values are their mean, and its place, neighbours and axis are those of one of them. Only the defect's own atoms, those with the most spin and the most strongly coupled are given, and none that lies nearly as close to the defect's image in the next cell. The values are for one frozen structure, whose spin can be gathered on fewer atoms than ESR finds. A real centre that hops or tunnels between like distortions shows their average, and one on another of the host's sites may differ.", "approximate_point_group": "Cs", "shells": [{"nucleus": "¹⁴N", "count": 1, "role": "the defect's own", "place_Å": "-0.45 0.64 -0.44", "from_the_nearest_atom_with_the_most_spin_Å": 3.02, "neighbours": "1 Si at 1.80 Å and 2 Ge at 1.99 to 2.00 Å", "spin_on_each_atom": {"HSE06": 0.094, "DD-PBE0": 0.086, "r²SCAN": 0.095, "PBEsol": 0.069, "PBEsol on the mesh": 0.089}, "spin_in_its_sphere_in_HSE06": {"s": 0.013, "p": 0.048}, "isotropic_a_MHz": {"HSE06": 39.8, "DD-PBE0": 40.8, "r²SCAN": 43.5, "PBEsol": 40.2, "PBEsol on the mesh": 39.8}, "core's_part_of_a_in_HSE06_MHz": -2.94, "axial_b_MHz": {"HSE06": 3.42, "DD-PBE0": 2.88, "r²SCAN": 3.45, "PBEsol": 1.83, "PBEsol on the mesh": 2.96}, "principal_values_in_HSE06_MHz": [46.6, 36.4, 36.2], "axis_of_b_in_HSE06": "0.60 0.54 0.60", "quadrupole_coupling_eQVzz/h_MHz": {"HSE06": -3.7, "DD-PBE0": -3.41, "r²SCAN": -3.56, "PBEsol": -3.22, "PBEsol on the mesh": -3.11}, "η_in_HSE06": 0.29}, {"nucleus": "²⁹Si", "count": 1, "role": "the defect's own", "place_Å": "0.45 -0.64 0.44", "from_the_nearest_atom_with_the_most_spin_Å": 3.8, "neighbours": "1 N at 1.80 Å and 3 Ge at 2.42 to 2.50 Å", "spin_on_each_atom": {"HSE06": 0.011, "DD-PBE0": 0.014, "r²SCAN": 0.012, "PBEsol": 0.017, "PBEsol on the mesh": 0.015}, "spin_in_its_sphere_in_HSE06": {"p": 0.002, "d": 0.001}, "isotropic_a_MHz": {"PBEsol": -6.01, "PBEsol on the mesh": -1.98}, "axial_b_MHz": {"HSE06": -0.84, "DD-PBE0": -1.01, "r²SCAN": -1.02, "PBEsol": -1.03, "PBEsol on the mesh": -1.0}, "principal_values_in_HSE06_MHz": [3.12, 2.74, 0.42], "axis_of_b_in_HSE06": "-0.18 0.97 -0.18"}, {"nucleus": "⁷³Ge", "count": 1, "role": "the one with the most spin in HSE06", "place_Å": "-2.22 -1.02 -2.23", "neighbours": "3 Ge at 2.44 to 2.45 Å", "spin_on_each_atom": {"HSE06": 0.481, "DD-PBE0": 0.401, "r²SCAN": 0.456, "PBEsol": 0.3, "PBEsol on the mesh": 0.338}, "spin_in_its_sphere_in_HSE06": {"s": 0.047, "p": 0.223, "d": -0.001}, "isotropic_a_MHz": {"HSE06": -154, "DD-PBE0": -120, "r²SCAN": -141, "PBEsol": -88.2, "PBEsol on the mesh": -103}, "axial_b_MHz": {"HSE06": -23.0, "DD-PBE0": -19.3, "r²SCAN": -22.5, "PBEsol": -14.4, "PBEsol on the mesh": -16.2}, "principal_values_in_HSE06_MHz": [-201, -132, -131], "axis_of_b_in_HSE06": "0.57 0.58 0.57"}, {"nucleus": "⁷³Ge", "count": 1, "place_Å": "-5.05 -1.03 -5.06", "from_the_nearest_atom_with_the_most_spin_Å": 4.0, "neighbours": "4 Ge at 2.45 Å", "spin_on_each_atom": {"HSE06": 0.038, "DD-PBE0": 0.037, "r²SCAN": 0.038, "PBEsol": 0.033, "PBEsol on the mesh": 0.034}, "spin_in_its_sphere_in_HSE06": {"s": 0.005, "p": 0.017, "d": 0.001}, "isotropic_a_MHz": {"HSE06": -15.9, "DD-PBE0": -14.8, "r²SCAN": -16.1, "PBEsol": -13.2, "PBEsol on the mesh": -12.1}, "axial_b_MHz": {"HSE06": -2.06, "DD-PBE0": -1.94, "r²SCAN": -2.13, "PBEsol": -1.68, "PBEsol on the mesh": -1.79}, "principal_values_in_HSE06_MHz": [-20.0, -14.1, -13.6], "axis_of_b_in_HSE06": "0.55 0.62 0.55"}, {"nucleus": "⁷³Ge", "count": 2, "place_Å": "-2.23 -3.85 -5.06", "from_the_nearest_atom_with_the_most_spin_Å": 4.0, "neighbours": "4 Ge at 2.45 Å", "spin_on_each_atom": {"HSE06": 0.036, "DD-PBE0": 0.035, "r²SCAN": 0.036, "PBEsol": 0.032, "PBEsol on the mesh": 0.032}, "spin_in_its_sphere_in_HSE06": {"s": 0.004, "p": 0.017, "d": 0.001}, "isotropic_a_MHz": {"HSE06": -13.3, "DD-PBE0": -11.3, "r²SCAN": -13.3, "PBEsol": -9.34, "PBEsol on the mesh": -11.6}, "axial_b_MHz": {"HSE06": -2.01, "DD-PBE0": -1.92, "r²SCAN": -2.09, "PBEsol": -1.71, "PBEsol on the mesh": -1.68}, "principal_values_in_HSE06_MHz": [-17.4, -11.6, -11.1], "axis_of_b_in_HSE06": "0.59 0.58 0.56"}, {"nucleus": "⁷³Ge", "count": 1, "place_Å": "-6.47 0.39 -6.47", "from_the_nearest_atom_with_the_most_spin_Å": 6.16, "neighbours": "4 Ge at 2.45 Å", "spin_on_each_atom": {"HSE06": 0.021, "DD-PBE0": 0.021, "r²SCAN": 0.021, "PBEsol": 0.019, "PBEsol on the mesh": 0.02}, "spin_in_its_sphere_in_HSE06": {"s": 0.003, "p": 0.009}, "isotropic_a_MHz": {"HSE06": -9.62, "DD-PBE0": -10.4, "r²SCAN": -10.3, "PBEsol": -10.4, "PBEsol on the mesh": -9.5}, "axial_b_MHz": {"HSE06": -1.08, "DD-PBE0": -1.02, "r²SCAN": -1.12, "PBEsol": -0.84, "PBEsol on the mesh": -0.97}, "principal_values_in_HSE06_MHz": [-11.8, -8.7, -8.39], "axis_of_b_in_HSE06": "-0.55 0.62 -0.55"}, {"nucleus": "⁷³Ge", "count": 2, "place_Å": "-6.47 -5.27 -0.81", "from_the_nearest_atom_with_the_most_spin_Å": 6.17, "neighbours": "4 Ge at 2.45 Å", "spin_on_each_atom": {"HSE06": 0.02, "DD-PBE0": 0.02, "r²SCAN": 0.02, "PBEsol": 0.017, "PBEsol on the mesh": 0.019}, "spin_in_its_sphere_in_HSE06": {"s": 0.003, "p": 0.009}, "isotropic_a_MHz": {"HSE06": -7.92, "DD-PBE0": -8.08, "r²SCAN": -8.39, "PBEsol": -7.83, "PBEsol on the mesh": -9.43}, "axial_b_MHz": {"HSE06": -1.09, "DD-PBE0": -1.04, "r²SCAN": -1.13, "PBEsol": -0.86, "PBEsol on the mesh": -0.94}, "principal_values_in_HSE06_MHz": [-10.1, -6.95, -6.7], "axis_of_b_in_HSE06": "0.60 0.55 -0.58"}, {"nucleus": "⁷³Ge", "count": 1, "place_Å": "-3.64 0.38 -3.64", "from_the_nearest_atom_with_the_most_spin_Å": 2.44, "neighbours": "4 Ge at 2.44 to 2.45 Å", "spin_on_each_atom": {"HSE06": 0.042, "DD-PBE0": 0.04, "r²SCAN": 0.037, "PBEsol": 0.033, "PBEsol on the mesh": 0.037}, "spin_in_its_sphere_in_HSE06": {"s": 0.001, "p": 0.011, "d": 0.004}, "isotropic_a_MHz": {"HSE06": -3.73, "DD-PBE0": -4.02, "r²SCAN": -5.39, "PBEsol": -4.11, "PBEsol on the mesh": -2.4}, "axial_b_MHz": {"HSE06": -1.79, "DD-PBE0": -1.61, "r²SCAN": -1.7, "PBEsol": -1.27, "PBEsol on the mesh": -1.47}, "principal_values_in_HSE06_MHz": [-7.3, -2.48, -1.42], "axis_of_b_in_HSE06": "0.60 -0.53 0.60"}], "agreement_between_methods": {"about": "Each is against HSE06. The overlap is 1 − Σ|s − s′|/Σ(|s| + |s′|) over all atoms, and is 1 where their spins are the same. The counts and the mean are over the shells above that have a principal value of 5 MHz or more in HSE06, and the mean is of the changes' sizes, in the principal value whose axis lies nearest to that of HSE06's largest.", "DD-PBE0": {"overlap_of_the_atoms'_spins": 0.91, "shells_with_the_same_sign_of_a": "7 of 7", "same_strongest_shell": true, "mean_change_in_the_largest_principal_value_percent": 7}, "r²SCAN": {"overlap_of_the_atoms'_spins": 0.96, "shells_with_the_same_sign_of_a": "7 of 7", "same_strongest_shell": true, "mean_change_in_the_largest_principal_value_percent": 7}, "PBEsol": {"overlap_of_the_atoms'_spins": 0.75, "shells_with_the_same_sign_of_a": "7 of 7", "same_strongest_shell": true, "mean_change_in_the_largest_principal_value_percent": 15}}, "host_crystal": {"space_group": "Fd-3m", "primitive_cell_Å": ["0.0000 2.8289 -2.8289", "-2.8285 -2.8288 0.0000", "0.0000 2.8289 2.8289"], "supercell_matrix": [[3, 6, 3], [3, 0, 3], [3, 0, -3]], "nearest_image_Å": 17}, "run_times": ["a rough start in PBEsol or PBEsol+U, an HSE06 relaxation, and the couplings in HSE06 and then in the three other methods, and in PBEsol on a mesh, in VASP (216 atoms): 30,022 s on 32 vCPUs (Intel Xeon)."]}